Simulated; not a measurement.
{"formula": "CsCeCoS3", "space_group": "Cmcm", "property": "Bader charges", "method": {"name": "r²SCAN+rVV10, with Bader's analysis of the density", "program": "our DFT code", "known_error": "In our tests on over 100 crystals, our DFT code's and VASP's mean charges of an element differed by 0.01 e in the median, and by about 0.3 e at most, in perchlorates, where our DFT code's match a calculation with all the electrons."}, "notes": ["A Bader charge is not an oxidation state: in a salt it's usually smaller, and in an alloy it also counts how the atoms share the space.", "Our own script averages the atoms' charges, and gives any maximum of the density on a bond between two like atoms of a non-metal or metalloid to those atoms.", "Electrons between the atoms, as in an electride, count as an atom's unless the density has a maximum there.", "The remaining notes are on the crystal's structure and ground state.", "r²SCAN leaves the 4f electron of trivalent Ce at the Fermi level, which can make an insulator a metal. A partly filled 4f shell has several states in r²SCAN, and a calculation can end in one that is up to 0.1 eV per atom above the lowest.", "Without a U, r²SCAN+rVV10 can turn an insulating sulfide or selenide with moments into a metal, as r²SCAN did GaV₄S₈ in our tests, though most such metals had no gap in HSE06 either.", "r²SCAN+rVV10 can give a metal moments that are too large, or that the real one lacks, and can choose the wrong order."], "values": {"mean_charges_e": {"Cs": 0.82, "Ce": 1.89, "Co": 0.76, "S": -1.16}, "mean_basin_volumes_Å3": {"Cs": 36.8, "Ce": 18.9, "Co": 13.4, "S": 31.3}}, "structure": {"cell": {"a": 4.037, "b": 15.207, "c": 10.627}, "sites": [["Cs", "4c", 0, 0.2641, 0.25], ["Ce", "4a", 0, 0, 0], ["Co", "4c", 0, 0.5372, 0.25], ["S", "4c", 0, 0.9505, 0.25], ["S", "8f", 0, 0.3833, 0.5684]], "relaxed_in": "r²SCAN+rVV10", "starting_structure": "a calculated one from the Alexandria database"}, "ground_state": {"method": "r²SCAN+rVV10", "program": "our DFT code", "energy_above_hull_meV_per_atom": 0, "magnetic_order": "ferrimagnetic"}, "run_times": {"this_property": ["Our DFT code, r²SCAN+rVV10 single point with Bader charges (12 atoms, 288 k-points, spin-polarised): 2.0 min on 16 vCPUs (Intel Xeon)."]}}